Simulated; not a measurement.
{"formula": "NiPt5Cu6", "space_group": "Immm", "property": "plasma frequency and Fermi velocity", "method": {"name": "r²SCAN", "program": "The DFT code and BoltzTraP2 26.3.1", "known_error": "In our tests on 28 metals, its plasma frequencies missed the measured ones by 13% in the median and were mostly too high, most of all in the magnets Fe and FeSn, at 1.7 and 2.6 times the measured."}, "notes": ["BoltzTraP2 interpolated the bands from 4246 irreducible k-points. The sums over the Fermi surface are at 300 K, without spin–orbit coupling. The plasma frequency is Drude's, unscreened. All electrons are taken to have one mean free path λ, which isn't calculated. Correlations that make electrons heavier are left out.", "These are the figures of the magnetic order that is given, and can change much with that order.", "The remaining notes are on the crystal's structure and ground state.", "r²SCAN can give a metal moments that are too large, or that the real one lacks, and can choose the wrong order."], "caution": "The crystal's structure or ground state is in some doubt; see the notes after the results.", "structure": {"cell": {"a": 3.819, "b": 7.198, "c": 11.485}, "sites": [["Ni", "2a", 0, 0, 0], ["Pt", "2d", 0.5, 0, 0.5], ["Pt", "4i", 0, 0, 0.3314], ["Pt", "4j", 0.5, 0, 0.1583], ["Cu", "4h", 0, 0.2507, 0.5], ["Cu", "8l", 0, 0.2487, 0.1653]], "relaxed_in": "r²SCAN", "starting_structure": "a calculated one from the Alexandria database"}, "values": {"plasma_frequency_eV": 5.09, "rms_fermi_velocity_1e5_m_per_s": 4.56, "resistivity_times_mean_free_path_1e-16_ohm_m2": 10.1, "lowest_plasma_frequency_eV": 4.81, "highest_plasma_frequency_eV": 5.58, "resistivity_times_mean_free_path_along_best_axis_1e-16_ohm_m2": 8.49, "resistivity_times_mean_free_path_along_worst_axis_1e-16_ohm_m2": 11.2, "spin_polarisation_of_current_percent": 19}, "ground_state": {"method": "r²SCAN", "program": "dft", "energy_above_hull_meV_per_atom": 48, "magnetic_order": "ferromagnetic", "kind_of_order_is_decided_in_this_method": false}, "notes_on_the_results": {"notes": ["The plasma frequency is 5.58 eV along a, 4.82 along b and 4.81 along c, with a root mean square of 5.09.", "The resistivity times λ is 8.49 × 10⁻¹⁶ Ω m² along a, 11.1 along c and 11.2 along b, with a harmonic mean of 10.1.", "The mean plasma frequency is 3.92 eV for the majority spin and 3.25 eV for the minority spin, which add in squares. In these sums the two spins have 0.20 and 0.43 states per eV and atom, with root-mean-square velocities of 6.24 and 3.52 × 10⁵ m/s. With one relaxation time, the current's spin polarisation is 19%, in favour of the majority spin.", "The remaining notes are on the crystal's structure and ground state.", "The magnetic order is undecided, since the lowest states are too close to rank with confidence."]}, "run_times": {"this_property": ["r²SCAN single point with band energies, 25 runs (12 atoms, 768 k-points, spin-polarised): from 44 s (bands at 302 k-points) to 3.0 min (bands at 320 k-points) on 16 vCPUs (Intel Xeon), summing to 36 min.", "BoltzTraP2, band interpolation and Boltzmann transport, 4 runs (12 atoms, 21 bands): from 19 s (98 irreducible k-points) to 41 s (1,513 irreducible k-points) on 4 vCPUs (AMD EPYC), summing to 1.9 min.", "BoltzTraP2, band interpolation and Boltzmann transport (12 atoms, 21 bands, 4,246 irreducible k-points): 94 s on 32 vCPUs (AMD EPYC).", "Together these used 11 vCPU-hours."]}}